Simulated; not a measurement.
{"formula": "Mn2Cu", "space_group": "P-1", "property": "relaxed structure and formation energy", "method": {"name": "r²SCAN", "program": "dft", "known_error": "On magnetic metals in our tests, it missed measured formation enthalpies by 0.08 eV per atom and volumes by 2% on average. Its competing phases and elements may have used any of our builds. Put on one zero, their energies agreed within 0.13 meV per atom in nine of ten, but about one magnetic run in fifty ended in another state."}, "notes": ["A learned potential took the relaxation's first steps, and DFT finished it. No distortion of lower symmetry was looked for, except any that an order of spins or orbitals brings, so the crystal may be unstable against one.", "The hull is built from a list of measured and predicted phases of these elements, in the same method. Most of those were relaxed by a learned potential and then loosely by DFT, which in a few left the potential's cell as it was.", "In our tests the cohesive energies of 22 transition metals missed by 0.4 eV per atom on average, and a compound carries its elements' errors in proportion.", "The states at the Fermi level are averaged over about 0.1 eV.", "A label such as Mn1 counts that element's sites, in the structure's order.", "The formation energy is relative to antiferromagnetic δ-Mn (lower in r²SCAN than its usual form) and fcc Cu.", "r²SCAN can give a metal moments that are too large, or that the real one lacks, and can choose the wrong order.", "r²SCAN's large moments on Mn made several metals' volumes over 5% too large in our tests."], "caution": "Some of these results are doubtful; see the notes after them.", "values": {"formation_energy_eV_per_atom": -0.063, "energy_above_hull_meV_per_atom": 55, "cohesive_energy_eV_per_atom": 3.51, "band_gap_eV": 0.0, "states_at_fermi_level_per_eV_per_atom": 0.36, "unenhanced_sommerfeld_coefficient_mJ_per_K2_per_mol_of_atoms": 0.85, "density_g_per_cm3": 7.19, "volume_Å3_per_atom": 13.35, "magnetic_order": "antiferromagnetic", "kind_of_order_is_decided_in_this_method": true, "net_moment_μB_per_formula_unit": 0.0, "dimensions_of_bonding": 3, "is_polar": false, "nearest_neighbours_Å": {"Cu–Cu": 2.52, "Mn–Mn": 2.52}, "neighbours": {"Mn1": "7 Mn at 2.59 to 3.05 Å and 5 Cu at 2.60 to 2.71 Å", "Mn2": "7 Mn at 2.52 to 3.05 Å and 5 Cu at 2.59 to 2.78 Å", "Cu": "1 Cu at 2.52 Å and 10 Mn at 2.59 to 2.78 Å"}, "lowest_mixture_of_other_formulas": [{"formula": "MnCu", "space_group": "P4/nmm", "share_of_atoms": 0.667, "formation_energy_eV_per_atom": -0.061, "structure_is_from": "our own calculations"}, {"formula": "Mn", "share_of_atoms": 0.333}], "energy_above_that_mixture_meV_per_atom": -23}, "structure": {"cell": {"a": 4.465, "b": 4.619, "c": 4.901, "alpha": 94.09, "beta": 109.41, "gamma": 118.88}, "sites": [["Mn", "2i", 0.053, 0.4067, 0.2454], ["Mn", "2i", 0.2863, 0.2559, 0.761], ["Cu", "2i", 0.3957, 0.0823, 0.2627]], "relaxed_in": "r²SCAN", "before_relaxation": {"source": "a calculated one from the Alexandria database", "space_group": "C2/c", "cell": {"a": 4.421, "b": 7.857, "c": 4.408, "beta": 106.81}, "sites": [["Mn", "4e", 0, 0.099, 0.25], ["Mn", "4e", 0, 0.7585, 0.25], ["Cu", "4e", 0, 0.4256, 0.25]]}}, "notes_on_the_results": {"notes": ["The crystal's relaxation began in space group C2/c with 6 atoms in the primitive cell, and didn't keep that symmetry.", "The crystal lies 55 meV per atom above another structure of this formula, one from our own calculations in space group I4/mmm. That structure has a formation energy of −0.118 eV per atom and 13.4 Å³ per atom, and is listed with 3 atoms in its primitive cell. On its own mesh of k-points, that structure's gap is zero in r²SCAN.", "A non-collinear magnetic order, of which none was calculated, is likely to be lower."]}, "run_times": {"relaxation_and_ground_state": ["The learned potential PET-OMat, first guess at the structure, which DFT may not use (6 atoms): 9 s on 4 vCPUs (AMD EPYC).", "r²SCAN single point, 18 runs (spin-polarised): from 16 s (6 atoms, 448 k-points, light settings) to 37 s (12 atoms, 75 k-points) on 4 vCPUs (Intel Xeon), summing to 7.8 min.", "r²SCAN single point, 24 runs (spin-polarised): from 6 s (12 atoms, 224 k-points, light settings) to 74 s (12 atoms, 605 k-points) on 16 vCPUs, summing to 9.1 min.", "r²SCAN relaxation, 10 runs (spin-polarised): from 24 s (12 atoms, 256 k-points, 8 steps) to 2.4 min (12 atoms, 270 k-points, 13 steps) on 16 vCPUs, summing to 9.5 min.", "r²SCAN single point with band energies, 2 runs (12 atoms, 605 k-points, spin-polarised): 29 s (bands at 340 k-points) and 69 s (bands at 339 k-points) on 16 vCPUs.", "Together these used 5.9 vCPU-hours."]}}